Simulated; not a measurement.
{"formula": "GdYCu2O2Se2", "space_group": "P4mm", "property": "magnetic ground state among collinear orders", "method": {"name": "r²SCAN", "program": "dft", "known_error": "On compounds whose moments are Gd's in our tests, it told rightly whether a magnet has a net moment or is an antiferromagnet in 74 of 88, and gave a net moment to 14 of the 68 antiferromagnets. Its competing phases and elements may have used any of our builds. Put on one zero, their energies agreed within 0.13 meV per atom in nine of ten, but about one magnetic run in fifty ended in another state."}, "notes": ["The moments are spins alone, and a site's is that within a sphere whose radius is about 0.4 of its atom's shortest bond.", "r²SCAN binds monovalent Cu in oxides too weakly against divalent Cu and the metal, by about 0.1 eV for each Cu atom in our test against measurement. So it makes Cu₂O unstable against CuO and Cu, though the real one is stable.", "The gap in r²SCAN is typically 20 to 30% too narrow, by our tests."], "caution": "Some of these results are doubtful; see the notes after them.", "structure": {"cell": {"a": 3.89, "c": 8.74}, "sites": [["Gd", "1a", 0, 0, 0], ["Y", "1b", 0.5, 0.5, 0.26], ["Cu", "2c", 0.5, 0, 0.6313], ["O", "2c", 0.5, 0, 0.1339], ["Se", "1a", 0, 0, 0.4515], ["Se", "1b", 0.5, 0.5, 0.8115]], "relaxed_in": "r²SCAN", "starting_structure": "a calculated one from the Open Quantum Materials Database"}, "values": {"magnetic_order": "antiferromagnetic", "kind_of_order_is_decided_in_this_method": true, "net_moment_μB_per_formula_unit": 0.0, "site_moments_μB": {"Gd": [6.84, -6.84]}, "list_of_orders": [{"order": "the ground state's order (spins opposed in all of the Gd–Gd pairs at 3.89 Å and none at 8.74 Å)", "energy_meV_per_magnetic_atom": -2.0}, {"order": "spins opposed in all of the Gd–Gd pairs at 3.89 Å and all at 8.74 Å", "energy_meV_per_magnetic_atom": -2.0}, {"order": "spins opposed in half of the Gd–Gd pairs at 3.89 Å and all at 8.74 Å", "energy_meV_per_magnetic_atom": -1.0}, {"order": "spins opposed in half of the Gd–Gd pairs at 3.89 Å and none at 8.74 Å", "energy_meV_per_magnetic_atom": -1.0}, {"order": "parallel spins", "energy_meV_per_magnetic_atom": 0}]}, "ground_state": {"method": "r²SCAN", "program": "dft", "energy_above_hull_meV_per_atom": 7}, "notes_on_the_results": {"notes": ["By their coarse meshes of k-points, the list's energies can be several meV off.", "Spins are opposed in all of the Gd–Gd pairs at 3.89 Å and in none at 5.50 Å. The spins form alternating (110) layers, 2.8 Å apart.", "This is the lowest state found from six collinear starts. The list's distances and energies, per Gd, are from rougher runs with fewer k-points, on the structure relaxed from parallel spins. With the full k-points, and relaxed only where that promised a gain, this state lies 2.0 meV per Gd below parallel spins. Relaxing this order promised next to no gain, so its structure is the one to which the parallel start relaxed. The list leaves out further states, from 0.0 up."]}}